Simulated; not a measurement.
{"defect": "a vacancy of O", "passivant": "2 H", "place": "1.2 Å into the amorphous ZrO₂ from interface 1, amorphous ZrO₂ under amorphous SiO₂", "stack": "amorphous ZrO₂ on amorphous SiO₂", "series": ["the passivants of one O vacancy (at O222, a vacancy of O) in a stack of amorphous ZrO₂ on amorphous SiO₂, by the passivant", "2 H, at the vacancy that O222 leaves in a stack of amorphous HfO₂ on amorphous SiO₂, and in stacks of the same bonding, by the share of Zr among Hf and Zr"], "model": "The clean cell has 225 atoms and is 11.0 × 11.0 Å in the plane. It repeats 12 Å of amorphous ZrO₂ and 12 Å of amorphous SiO₂, with no vacuum. The periodic stack has 12 Å of amorphous ZrO₂ and 12 Å of amorphous SiO₂, with two abrupt interfaces and no hydrogen. Both glasses were melted and quenched together, with walls to keep their cations from mixing, on the learned potential NEP89, and then annealed on the learned potential PET-MAD, while a restraint kept the layers from polarising along the normal. This one was chosen from 12 that r²SCAN relaxed, by their energies, gaps, built-in fields and odd coordinations. It was made with Hf, of which Zr then replaced all. r²SCAN aged it by keeping whichever of 483 local disturbances lowered it, and relaxed its atoms and its period at a fixed area. It is one model of many possible local structures.", "method": "Plane-wave PAW DFT in our DFT code, with waves that fade out about a cutoff of 510 eV and end at 561, the one k-point (¼, ¼, ¼) and 0.01 eV of Gaussian smearing. The meta-GGA r²SCAN and the screened hybrid HSE06 each relaxed all the atoms, at a fixed lattice. The learned potential PET-MAD, which knows no charge, relaxed 34 starts of the bare defect and 154 with the passivant, and proposed their forms. Rough neutral single points, and then the relaxed states' orbitals, suggested which charges could be stable with the Fermi level between about -0.8 and 6.7 eV on HSE06's scale below. No charge past ±4 was tried, nor past ±2 in a cell that differs from the clean one only by an O atom or an added H. r²SCAN relaxed the likeliest forms, and any that were built by rule, with the charge +2, +1 or 0 when bare and +4, +3, +2, +1, 0 or −1 with the passivant. In each charge that the bare defect or the passivated one held, it also relaxed any new form among the lowest two that another learned potential found from those forms and 32 or more distortions. For the bare and the passivated defect that search had two rounds, whose starts and forms are counted together, repeats included. The second had more and other distortions, and handed up to twice as many forms to r²SCAN. HSE06 relaxed the lowest of them, and further starts. Each charge's lowest state was then solved again with a free spin and a search for lower electronic states. A charge counts only if it stays at the defect, and its periodic images are removed by this study's own solution of Komsa and Pasquarello's model for layered dielectrics. The single points are only of the charges that HSE06 holds. So small a cell can't show a shallow level. A layer's band edges are calculated apart, in the same functional on a k-mesh, and lined up by the potential at its inner atoms. They are the bulk material's, and lack a thin layer's confinement, though a monolayer's are those of the lone sheet. A crystal's have r²SCAN's shift from spin–orbit coupling, which nothing else has, and a glass's lie in the tails of its bands. No energy has vibrations or temperature.", "known_errors": "Against 10 measured activation energies of H₂'s reaction with dangling bonds and of the H's loss, with zero-point terms, HSE06 was 0.35 eV off on average (16% of their size). That missed our marks, but beat predicting no change between like cases. The others' mean misses were: HISS 0.36 eV (17%), r²SCAN 0.39 eV (18%). At the Si and Ge of a channel, its barriers counted from H₂ in the gas were on average 0.33 eV too low (21%), and its energies to free an H atom 0.48 eV too high (18%). Some of the measured barriers count from H₂ dissolved in the oxide, which could move that first error by 0.1 eV (6%) either way. Those are all in Si, SiGe, SiC or SiO₂, and no other material's, passivant's or step's energy was checked. r²SCAN's anharmonic X–H stretches were on average 2.6% from 12 measured ones, some of them on free surfaces. That failed our check, as it did no better between like cases than predicting no change. Against 10 measured levels of dangling bonds at Si and SiC under SiO₂, HSE06 was 0.58 eV off on average (28% of the gap). That failed our check, as it did no better between like cases than predicting no change. On Si its +1/0 levels were on average 0.31 eV too low (28%), and its 0/−1 levels 0.13 eV too high (12%). On SiC those of a C adatom over a second-layer C, which may not be the measured centre, were 2.01 eV too high (62%). Against 46 measured levels of main-group defects in bulk crystals, placed in the middle of such stacks' channels, HSE06 gave a value for 43, and was 0.13 eV off on average (7% of the gap). That missed our marks, but beat predicting no change between like cases. Against 24 measured levels of transition metals placed likewise, HSE06 was 0.18 eV off on average (13% of the gap). That passed our check. Against 9 measured levels in insulators, which are less surely assigned, HSE06 gave a value for 7, and was 0.54 eV off on average (8% of the insulator's calculated gap), mostly too low. That missed our marks, but beat predicting no change between like cases. Against 36 measured valence offsets at insulators, HSE06 was 0.73 eV off on average (36% of their size), mostly too low. That missed our marks, but beat predicting no change between like cases. HSE06's isotropic hyperfine couplings were a median of 22% from 9 measured ones. That missed our marks, but beat predicting no change between like cases. A 4×4 k-mesh moved r²SCAN's formation energies of seven defects by up to 0.03 eV (about 1%) in a stack on Si that is 12 Å wide, and a Si vacancy's by 0.18 eV (about 5%) in one of 11 Å. The search for forms had one round unless the method says two, and it can miss a lower one, above all in a glass. After one round, a harder search put some charge over 0.1 eV lower in r²SCAN in 18 of 70 random defects, by 0.55 eV on average (19% of those formation energies) and up to 1.3. After two, a third round did so in 8 of 50 others, by 0.47 eV on average (23% of those formation energies) and up to 1.0. A state with fewer than two unpaired electrons had our DFT code's light search for lower electronic states, and its standard one lowered none of 180 such states. In 139 defects, VASP's r²SCAN levels on the same structures differed by 0.02 eV on average (0.8% of the first layer's HSE06 gap). In 73 cases drawn at random, a wider search from another seed found a passivated form over 0.1 eV lower in r²SCAN for 21, by up to 3.44 eV (74% of its binding energy). In 69 cases, VASP's r²SCAN binding energy on the same structures differed by 0.03 eV on average (0.5%).", "notes": ["In HSE06's charge +4 the passivant has left the vacancy's neighbours, and bonds only to O72 and O80. The vacancy has itself moved or spread, so that charge's energies and levels include a rearrangement, which the bare defect's may lack. ", "In HSE06's charge +3 the passivant has left the vacancy's neighbours, and bonds only to O215 and O50. That charge's energies and levels are those of the open vacancy with the passivant beside it.", "The lone interstitial: In HSE06's charge +1 it brings the new bond O119–H226. In HSE06's charge −1 it brings the new bonds Zr1–H226, Zr23–H226 and Zr33–H226.", "Where a charge has rebonded, that goes into its binding and reaction energies too.", "Bare: In HSE06's charge +2 every held start rebonded, so that the defect left the site at which it was made, or spread into the glass. A level to a charge that stayed includes that rearrangement, which needn't be undone when the carrier returns.", "Bare: No vacancy was annealed. An ionic glass can close up around an ionised one, so charge +2 may reach lower forms, which would raise its levels. In two bulk cells of amorphous IGZO, anneals gained 0.5 to 0.9 eV, though much of that may have been the glass's own ageing.", "Bare: A level within about 1 eV of an edge of amorphous ZrO₂ may be that of a carrier which the glass traps by itself, beside the defect.", "With the passivant: In HSE06's charge +4 every held start rebonded, so that the defect left the site at which it was made, or spread into the glass. A level to a charge that stayed includes that rearrangement, which needn't be undone when the carrier returns.", "With the passivant: In r²SCAN charge +4 lies 0.45 eV lower, by its relaxation alone, once the defect has moved to a site nearby, which isn't counted here.", "With the passivant: In charge +4 and +2 the atoms ended in different forms in HSE06 and r²SCAN, so part of their difference is one of structure.", "The interstitial H that some binding energies count from isn't at the named place in every charge. In HSE06 its charge −1 lies 3.1 Å into the amorphous ZrO₂."], "conventions": "Edges, levels and orbitals count from each functional's own valence edge of amorphous ZrO₂, where that layer comes nearest to the bare defect, though a lone interstitial inside that layer counts from the edge at its own place. A built-in field makes that edge vary with depth, which moves any energy that changes the charge. A binding energy is what it takes to remove the passivant, and a reaction energy is negative where passivation gives energy off. An energy at an edge or at mid-gap has the Fermi level there in amorphous ZrO₂, and each defect in its lowest held charge. Atoms keep their numbers in the clean stack, added ones follow those, and z runs across the layers. Each near atom is at its periodic image nearest the defect, so a bond may cross the cell's edge. An IAO charge is an atom's charge in our DFT code's intrinsic atomic orbitals.", "band_edges_eV": {"HSE06": {"amorphous ZrO₂": {"valence": 0.0, "conduction": 5.06}, "amorphous SiO₂": {"valence": -0.76, "conduction": 6.71}}, "HISS": {"amorphous ZrO₂": {"valence": 0.0, "conduction": 5.85}, "amorphous SiO₂": {"valence": -0.87, "conduction": 7.67}}, "TASK": {"amorphous ZrO₂": {"valence": 0.0, "conduction": 4.67}, "amorphous SiO₂": {"valence": -0.76, "conduction": 7.74}}, "r²SCAN": {"amorphous ZrO₂": {"valence": 0.0, "conduction": 3.99}, "amorphous SiO₂": {"valence": -0.64, "conduction": 5.73}}}, "binding_energy_eV": {"against 2 free H atoms": {"with both in charge +2": {"HSE06": 3.94, "HISS": 4.0, "r²SCAN": 4.18}, "with both in charge +1": {"HSE06": 4.77, "HISS": 4.84, "r²SCAN": 4.97}, "with both in charge 0": {"HSE06": 5.83, "HISS": 5.94, "r²SCAN": 6.13}, "at the valence edge": {"HSE06": 10.01, "HISS": 11.1, "r²SCAN": 8.32}, "at mid-gap": {"HSE06": 4.94, "HISS": 5.25, "r²SCAN": 4.32}, "at the conduction edge": {"HSE06": 5.83, "HISS": 5.94, "r²SCAN": 6.13}}, "against 2 separate atoms of interstitial H, as found at one place 4.6 Å into the amorphous ZrO₂": {"at the valence edge, where HSE06 gives that the charge +1": {"r²SCAN": -2.19}, "at mid-gap, where HSE06 gives that the charge +1": {"r²SCAN": -2.19}, "at the conduction edge, where HSE06 gives that the charge −1": {"HSE06": -0.29, "r²SCAN": 0.33}}}, "reaction_energy_at_mid-gap_eV": {"exchanging atoms with H₂ molecules": {"r²SCAN": 0.35}}, "effect on the gap of amorphous ZrO₂": {"bare, it has a deep level in the gap, with a charge that has rebonded; with the passivant, it has a deep level in the gap, with a charge that has rebonded, but in charge +4 the passivant has left the vacancy": ["HSE06", "HISS", "TASK"], "bare, it has a deep level in the gap, with a charge that has rebonded; with the passivant, it has a deep level in the gap, but in charge +4 the passivant has left the vacancy": ["r²SCAN"]}, "lowest_held_charges_as_the_Fermi_level_rises_through_that_gap": {"bare": {"HSE06": ["+2", "0"], "HISS": ["+2", "0"], "TASK": ["+2", "0"], "r²SCAN": ["+2", "0"]}, "passivated": {"HSE06": ["+4", "+2", "0"], "HISS": ["+4", "+2", "0"], "TASK": ["+4", "+2", "0"], "r²SCAN": ["+4", "+2", "0"]}}, "charge_transition_levels_eV": {"bare": {"+2/+1, which are never the lowest together in HSE06": {"HSE06": 5.06, "HISS": 5.65, "TASK": 4.77, "r²SCAN": 4.37}, "+2/0": {"HSE06": 4.4, "HISS": 4.99, "TASK": 4.07, "r²SCAN": 3.7}, "+1/0, which are never the lowest together in HSE06": {"HSE06": 3.74, "HISS": 4.34, "TASK": 3.37, "r²SCAN": 3.03}}, "passivated": {"+4/+3, which are never the lowest together in HSE06": {"HSE06": 4.09, "HISS": 4.67, "TASK": 3.45, "r²SCAN": 2.97}, "+4/+2": {"HSE06": 3.03, "HISS": 3.55, "TASK": 2.43, "r²SCAN": 2.07}, "+3/+2, which are never the lowest together in HSE06": {"HSE06": 1.98, "HISS": 2.43, "TASK": 1.41, "r²SCAN": 1.17}, "+2/+1, which are never the lowest together in HSE06": {"HSE06": 4.23, "HISS": 4.81, "TASK": 3.85, "r²SCAN": 3.57}, "+2/0": {"HSE06": 3.45, "HISS": 4.02, "TASK": 2.89, "r²SCAN": 2.73}, "+1/0, which are never the lowest together in HSE06": {"HSE06": 2.68, "HISS": 3.23, "TASK": 1.93, "r²SCAN": 1.88}}}, "agreement_of_the_functionals": {"spread_of_the_binding_energy_at_mid-gap": "0.93 eV, or 19% of HSE06's binding energy", "all_give_the_reaction_with_the_elements_one_sign": false}, "bare_at_mid-gap_in_HSE06": [{"charge": "+2", "net_spin_moment_mu_B": 0, "atoms": [{"atom": "Zr24", "bonds_angstrom": {"O162": 1.975, "O72": 1.992, "O80": 2.065, "O191": 2.114, "O195": 2.192, "O161": 2.528}, "iao_charge": 1.68, "iao_charge_in_the_clean_stack": 1.67}, {"atom": "Zr40", "bonds_angstrom": {"O46": 1.98, "O50": 2.056, "O114": 2.105, "O198": 2.179, "O209": 2.267, "O207": 2.398}, "iao_charge": 1.75, "iao_charge_in_the_clean_stack": 1.73}, {"atom": "Zr20", "bonds_angstrom": {"O106": 2.019, "O80": 2.079, "O69": 2.111, "O91": 2.164, "O195": 2.193, "O109": 2.205, "O50": 2.613}, "iao_charge": 1.6, "iao_charge_in_the_clean_stack": 1.61}, {"atom": "Zr1", "bonds_angstrom": {"O224": 1.958, "O210": 2.029, "O215": 2.073, "O43": 2.112, "O47": 2.125}, "iao_charge": 1.65, "iao_charge_in_the_clean_stack": 1.63}, {"atom": "O79", "bonds_angstrom": {"Zr3": 2.044, "Zr35": 2.157, "Zr6": 2.213}, "bond_angles_degrees": [99.6, 121.1, 128.8], "iao_charge": -0.82, "iao_charge_in_the_clean_stack": -0.76}, {"atom": "Zr3", "bonds_angstrom": {"O78": 1.959, "O79": 2.044, "O80": 2.054, "O114": 2.18, "O210": 2.228, "O109": 2.34}, "iao_charge": 1.62, "iao_charge_in_the_clean_stack": 1.6}, {"atom": "O120", "bonds_angstrom": {"Zr35": 2.096, "Zr38": 2.1, "Zr2": 2.124}, "bond_angles_degrees": [100.2, 116.3, 140.7], "iao_charge": -0.8, "iao_charge_in_the_clean_stack": -0.81}, {"atom": "Zr6", "bonds_angstrom": {"O107": 2.033, "O119": 2.072, "O98": 2.139, "O171": 2.185, "O79": 2.213, "O77": 2.219, "O191": 2.34}, "iao_charge": 1.61, "iao_charge_in_the_clean_stack": 1.64}], "distances_across_the_defect_angstrom": {"Zr24–Zr20": 3.4, "Zr40–Zr20": 4.35, "Zr24–Zr40": 4.94}, "new_bonds_angstrom": {"Zr3–O210": 2.23, "Zr6–O79": 2.21, "Zr9–O64": 2.5, "Zr12–O74": 2.68, "Zr14–O171": 2.29, "Zr20–O80": 2.08, "Zr24–O161": 2.53, "Zr35–O120": 2.1, "Zr36–O179": 2.23, "Zr40–O209": 2.27}, "broken_bonds_angstrom": {"Zr1–O79": 3.11, "Zr3–O120": 3.32, "Zr6–O80": 3.74, "Zr9–O204": 3.26, "Zr11–O69": 3.4, "Zr12–O194": 3.23, "Zr17–O78": 3.49, "Zr35–O43": 3.23, "Zr36–O162": 3.58}, "largest_move_of_a_host_atom_angstrom": {"within 5 Å": 1.66, "beyond": 1.02}, "included_correction_for_periodic_images_eV": 0.21}], "passivated_in_HSE06": [{"charge": "+4", "net_spin_moment_mu_B": 0, "atoms": [{"atom": "H226", "bonds_angstrom": {"O72": 0.965}, "iao_charge": 0.44}, {"atom": "H227", "bonds_angstrom": {"O80": 1.002}, "iao_charge": 0.37}, {"atom": "Zr24", "bonds_angstrom": {"O162": 1.943, "O195": 2.036, "O191": 2.111, "O161": 2.135, "O77": 2.284, "O80": 2.355, "O72": 2.71}, "iao_charge": 1.67, "iao_charge_in_the_clean_stack": 1.67}, {"atom": "Zr40", "bonds_angstrom": {"O46": 1.973, "O198": 2.121, "O50": 2.133, "O114": 2.158, "O209": 2.296, "O207": 2.398}, "iao_charge": 1.78, "iao_charge_in_the_clean_stack": 1.73}, {"atom": "Zr20", "bonds_angstrom": {"O69": 2.082, "O106": 2.093, "O195": 2.176, "O91": 2.179, "O109": 2.18, "O80": 2.3, "O50": 2.317}, "iao_charge": 1.65, "iao_charge_in_the_clean_stack": 1.61}, {"atom": "Zr1", "bonds_angstrom": {"O224": 1.961, "O210": 1.991, "O215": 2.096, "O43": 2.13, "O47": 2.138}, "iao_charge": 1.67, "iao_charge_in_the_clean_stack": 1.63}, {"atom": "O79", "bonds_angstrom": {"Zr3": 2.041, "Zr6": 2.107, "Zr35": 2.119}, "bond_angles_degrees": [103.7, 110.5, 127.5], "iao_charge": -0.77, "iao_charge_in_the_clean_stack": -0.76}, {"atom": "Zr6", "bonds_angstrom": {"O107": 2.035, "O119": 2.057, "O79": 2.107, "O98": 2.148, "O171": 2.171, "O191": 2.248, "O77": 2.391}, "iao_charge": 1.6, "iao_charge_in_the_clean_stack": 1.64}], "distances_across_the_defect_angstrom": {"Zr24–Zr20": 3.62, "Zr40–Zr20": 4.17, "Zr24–Zr40": 5.59}, "new_bonds_angstrom": {"Zr3–O210": 2.25, "Zr6–O79": 2.11, "Zr10–O72": 2.43, "Zr12–O74": 2.74, "Zr14–O171": 2.3, "Zr20–O80": 2.3, "Zr24–O77": 2.28, "Zr24–O161": 2.13, "Zr35–O120": 2.19, "Zr36–O179": 2.08, "Zr39–O105": 2.44, "Zr40–O209": 2.3, "O72–H226": 0.97, "O80–H227": 1.0}, "broken_bonds_angstrom": {"Zr1–O79": 3.09, "Zr6–O80": 3.55, "Zr9–O204": 3.14, "Zr10–O179": 3.23, "Zr11–O69": 3.31, "Zr12–O194": 3.22, "Zr17–O78": 3.18, "Zr28–O89": 3.05, "Zr35–O43": 3.22, "Zr36–O162": 4.57}, "largest_move_of_a_host_atom_angstrom": {"within 5 Å": 2.36, "beyond": 0.86}, "localised_orbitals": [{"eV": 4.08, "spin": "both", "filling": 0.0, "share_on_the_near_atoms": 0.34, "largest_shares": {"Zr24": 0.23, "Zr23": 0.15, "Zr33": 0.07, "Zr10": 0.07}}], "included_correction_for_periodic_images_eV": 0.68, "near_atoms_angstrom": {"O195": [1.04, -0.97, -0.86], "O80": [-1.42, -0.83, -0.46], "Zr20": [-0.14, 0.7, -1.61], "H227": [-2.0, 0.35], "Zr24": [0.22, -2.16, 0.58], "O91": [1.72, 1.4, -0.73], "O50": [-1.38, 2.28, -0.46], "O72": [2.19, -0.58, 1.56], "O162": [-0.69, -1.66, 2.22], "H226": [1.98, 0.14, 2.18], "Zr10": [3.05, -0.1, -0.66], "O106": [0.57, -0.4, -3.25], "O109": [-1.92, 0.45, -2.85], "O69": [0.45, 2.46, -2.56], "Zr33": [1.55, -2.24, -2.65], "O191": [-1.29, -3.6, 0.27], "Zr3": [-3.26, -0.9, -1.86], "O161": [2.06, -3.02, 1.23], "O114": [-3.78, 0.73, -0.32], "O77": [0.89, -3.64, -1.03], "Zr40": [-3.04, 2.37, 0.87], "O215": [3.35, -2.07, -1.19], "O107": [-0.43, -2.64, -3.13], "O46": [-1.89, 2.83, 2.41], "O220": [3.71, 1.06, -2.36], "Zr6": [-1.29, -4.05, -1.93], "O79": [-3.06, -2.92, -2.04], "O177": [4.7, 0.69, 0.07], "O219": [3.11, -1.28, -3.64], "O210": [-4.74, -1.79, -0.43], "O179": [4.49, -1.79, 1.67], "O207": [-4.42, 1.13, 2.39], "O198": [-4.17, 3.26, -0.69], "O98": [-2.14, 5.16, -1.11], "Zr1": [5.05, -3.27, -1.0], "O47": [3.87, -4.8, -0.07], "O119": [-0.17, 5.47, -2.84], "O209": [-4.58, 3.9, 1.62], "O171": [-2.47, -4.88, -3.55], "Zr35": [-3.99, -3.6, -3.82], "O224": [5.18, -3.2, -2.95], "O43": [-4.83, -5.09, -1.09]}}, {"charge": "+3", "net_spin_moment_mu_B": 1, "atoms": [{"atom": "H226", "bonds_angstrom": {"O215": 0.99}, "iao_charge": 0.35}, {"atom": "H227", "bonds_angstrom": {"O50": 0.969}, "iao_charge": 0.39}, {"atom": "Zr24", "bonds_angstrom": {"O162": 1.978, "O72": 1.991, "O80": 2.074, "O191": 2.196, "O195": 2.335}, "iao_charge": 1.51, "iao_charge_in_the_clean_stack": 1.67}, {"atom": "Zr40", "bonds_angstrom": {"O46": 1.979, "O114": 2.129, "O207": 2.136, "O198": 2.137, "O209": 2.146, "O50": 2.339}, "iao_charge": 1.76, "iao_charge_in_the_clean_stack": 1.73}, {"atom": "Zr20", "bonds_angstrom": {"O106": 2.076, "O80": 2.138, "O69": 2.202, "O195": 2.207, "O109": 2.207, "O91": 2.271, "O50": 2.502}, "iao_charge": 1.45, "iao_charge_in_the_clean_stack": 1.61}, {"atom": "Zr3", "bonds_angstrom": {"O78": 1.976, "O80": 2.01, "O79": 2.09, "O114": 2.162, "O210": 2.239, "O109": 2.322}, "iao_charge": 1.61, "iao_charge_in_the_clean_stack": 1.6}, {"atom": "O120", "bonds_angstrom": {"Zr35": 2.118, "Zr38": 2.122, "Zr2": 2.136}, "bond_angles_degrees": [99.3, 110.9, 141.1], "iao_charge": -0.82, "iao_charge_in_the_clean_stack": -0.81}, {"atom": "Zr6", "bonds_angstrom": {"O107": 2.008, "O98": 2.13, "O119": 2.144, "O171": 2.207, "O191": 2.245, "O79": 2.28, "O77": 2.289}, "iao_charge": 1.63, "iao_charge_in_the_clean_stack": 1.64}], "distances_across_the_defect_angstrom": {"Zr24–Zr20": 3.18, "Zr40–Zr20": 4.48, "Zr24–Zr40": 4.81}, "new_bonds_angstrom": {"Zr3–O210": 2.24, "Zr6–O79": 2.28, "Zr9–O64": 2.71, "Zr9–O100": 2.77, "Zr12–O74": 2.76, "Zr14–O171": 2.29, "Zr20–O80": 2.14, "Zr35–O120": 2.12, "Zr36–O179": 2.16, "Zr39–O105": 2.47, "Zr40–O209": 2.15, "O50–H227": 0.97, "O215–H226": 0.99}, "broken_bonds_angstrom": {"Zr3–O120": 3.1, "Zr6–O80": 3.0, "Zr9–O204": 3.21, "Zr11–O69": 3.32, "Zr12–O194": 3.18, "Zr17–O78": 3.3, "Zr35–O43": 3.33, "Zr36–O162": 3.35, "Zr38–O109": 2.87}, "largest_move_of_a_host_atom_angstrom": {"within 5 Å": 1.02, "beyond": 0.68}, "hirshfeld_spins": {"Zr24": 0.38, "Zr20": 0.34}, "hyperfine_couplings_MHz": [{"atom": "Zr24", "isotope": "Zr-91", "isotropic": -157.9, "principal_values": [-178.4, -153.1, -142.3]}, {"atom": "Zr20", "isotope": "Zr-91", "isotropic": -7.8, "principal_values": [-32.0, 3.1, 5.4]}, {"atom": "O80", "isotope": "O-17", "isotropic": -2.3, "principal_values": [-12.2, 2.2, 3.1]}, {"atom": "O195", "isotope": "O-17", "isotropic": -5.0, "principal_values": [-11.6, -2.1, -1.3]}], "localised_orbitals": [{"eV": 2.97, "spin": "up", "filling": 1.0, "share_on_the_near_atoms": 0.82, "largest_shares": {"Zr24": 0.31, "Zr20": 0.27, "O80": 0.08, "O195": 0.06}}], "included_correction_for_periodic_images_eV": 0.35}, {"charge": "+2", "net_spin_moment_mu_B": 0, "atoms": [{"atom": "H226", "bonds_angstrom": {"O215": 0.994}, "iao_charge": 0.35}, {"atom": "H227", "bonds_angstrom": {"Zr24": 1.949, "Zr20": 1.999}, "bond_angles_degrees": [105.7], "iao_charge": -0.25}, {"atom": "Zr24", "bonds_angstrom": {"H227": 1.949, "O162": 1.975, "O72": 1.979, "O80": 2.063, "O191": 2.19, "O195": 2.335}, "iao_charge": 1.61, "iao_charge_in_the_clean_stack": 1.67}, {"atom": "Zr40", "bonds_angstrom": {"O46": 1.983, "O50": 2.084, "O114": 2.139, "O198": 2.157, "O209": 2.265, "O207": 2.333}, "iao_charge": 1.76, "iao_charge_in_the_clean_stack": 1.73}, {"atom": "Zr20", "bonds_angstrom": {"H227": 1.999, "O80": 2.138, "O106": 2.146, "O69": 2.181, "O91": 2.221, "O195": 2.261, "O109": 2.293, "O50": 2.349}, "iao_charge": 1.53, "iao_charge_in_the_clean_stack": 1.61}, {"atom": "Zr3", "bonds_angstrom": {"O78": 1.975, "O80": 2.007, "O79": 2.066, "O114": 2.161, "O210": 2.243, "O109": 2.365}, "iao_charge": 1.6, "iao_charge_in_the_clean_stack": 1.6}, {"atom": "O120", "bonds_angstrom": {"Zr35": 2.121, "Zr38": 2.134, "Zr2": 2.138}, "bond_angles_degrees": [99.1, 112.6, 142.2], "iao_charge": -0.82, "iao_charge_in_the_clean_stack": -0.81}, {"atom": "Zr6", "bonds_angstrom": {"O107": 2.021, "O119": 2.082, "O98": 2.119, "O171": 2.207, "O77": 2.261, "O191": 2.296, "O79": 2.348}, "iao_charge": 1.63, "iao_charge_in_the_clean_stack": 1.64}], "distances_across_the_defect_angstrom": {"Zr24–Zr20": 3.15, "Zr40–Zr20": 4.07, "Zr24–Zr40": 4.56}, "new_bonds_angstrom": {"Zr3–O210": 2.24, "Zr6–O79": 2.35, "Zr9–O64": 2.64, "Zr9–O100": 2.69, "Zr12–O74": 2.73, "Zr14–O171": 2.31, "Zr20–O80": 2.14, "Zr20–H227": 2.0, "Zr24–H227": 1.95, "Zr35–O120": 2.12, "Zr36–O179": 2.24, "Zr40–O209": 2.27, "O215–H226": 0.99}, "broken_bonds_angstrom": {"Zr3–O120": 3.03, "Zr6–O80": 3.14, "Zr9–O204": 3.25, "Zr11–O69": 3.33, "Zr12–O194": 3.19, "Zr17–O78": 3.29, "Zr35–O43": 3.31, "Zr36–O162": 3.2}, "largest_move_of_a_host_atom_angstrom": {"within 5 Å": 1.07, "beyond": 0.73}, "localised_orbitals": [{"eV": -0.16, "spin": "both", "filling": 1.0, "share_on_the_near_atoms": 0.83, "largest_shares": {"O50": 0.09, "O80": 0.09}}], "included_correction_for_periodic_images_eV": 0.17}, {"charge": "+1", "net_spin_moment_mu_B": 1, "atoms": [{"atom": "H226", "bonds_angstrom": {"O215": 0.994}, "iao_charge": 0.35}, {"atom": "H227", "bonds_angstrom": {"Zr24": 1.955, "Zr20": 2.028}, "bond_angles_degrees": [104.2], "iao_charge": -0.26}, {"atom": "Zr24", "bonds_angstrom": {"H227": 1.955, "O72": 1.986, "O162": 1.997, "O80": 2.083, "O195": 2.185, "O191": 2.196}, "iao_charge": 1.6, "iao_charge_in_the_clean_stack": 1.67}, {"atom": "Zr40", "bonds_angstrom": {"O46": 1.997, "O50": 2.086, "O114": 2.11, "O198": 2.149, "O209": 2.265, "O207": 2.353}, "iao_charge": 1.76, "iao_charge_in_the_clean_stack": 1.73}, {"atom": "Zr20", "bonds_angstrom": {"H227": 2.028, "O80": 2.118, "O106": 2.142, "O91": 2.16, "O69": 2.228, "O195": 2.284, "O109": 2.299, "O50": 2.327}, "iao_charge": 1.52, "iao_charge_in_the_clean_stack": 1.61}, {"atom": "Zr10", "bonds_angstrom": {"O91": 1.966, "O177": 2.091, "O195": 2.127, "O179": 2.262, "O220": 2.312, "O215": 2.316}, "iao_charge": 1.43, "iao_charge_in_the_clean_stack": 1.64}, {"atom": "Zr33", "bonds_angstrom": {"O77": 2.143, "O106": 2.148, "O219": 2.15, "O107": 2.173, "O189": 2.192, "O195": 2.204, "O215": 2.344}, "iao_charge": 1.47, "iao_charge_in_the_clean_stack": 1.61}, {"atom": "Zr3", "bonds_angstrom": {"O78": 1.979, "O80": 1.984, "O79": 2.06, "O114": 2.155, "O210": 2.222, "O109": 2.404}, "iao_charge": 1.59, "iao_charge_in_the_clean_stack": 1.6}], "distances_across_the_defect_angstrom": {"Zr24–Zr20": 3.14, "Zr40–Zr20": 4.03, "Zr24–Zr40": 4.54}, "new_bonds_angstrom": {"Zr3–O210": 2.22, "Zr6–O79": 2.38, "Zr9–O64": 2.56, "Zr9–O100": 2.66, "Zr12–O74": 2.78, "Zr14–O171": 2.33, "Zr20–O80": 2.12, "Zr20–H227": 2.03, "Zr24–H227": 1.95, "Zr35–O120": 2.12, "Zr36–O179": 2.19, "Zr40–O209": 2.27, "O215–H226": 0.99}, "broken_bonds_angstrom": {"Zr3–O120": 3.06, "Zr6–O80": 3.2, "Zr9–O204": 3.26, "Zr11–O69": 3.29, "Zr12–O194": 3.14, "Zr17–O78": 3.29, "Zr35–O43": 3.33, "Zr36–O162": 3.21}, "largest_move_of_a_host_atom_angstrom": {"within 5 Å": 1.12, "beyond": 0.77}, "hirshfeld_spins": {"Zr10": 0.45, "Zr33": 0.28}, "hyperfine_couplings_MHz": [{"atom": "Zr10", "isotope": "Zr-91", "isotropic": -55.2, "principal_values": [-82.5, -48.4, -34.6]}, {"atom": "Zr33", "isotope": "Zr-91", "isotropic": 17.3, "principal_values": [-4.3, 23.4, 32.9]}, {"atom": "O219", "isotope": "O-17", "isotropic": -9.0, "principal_values": [-15.6, -5.8, -5.4]}, {"atom": "O106", "isotope": "O-17", "isotropic": -3.9, "principal_values": [-9.8, -1.0, -0.8]}], "localised_orbitals": [{"eV": 0.1, "spin": "up", "filling": 1.0, "share_on_the_near_atoms": 0.85, "largest_shares": {"H227": 0.43, "O80": 0.09, "O50": 0.09}}, {"eV": 0.1, "spin": "down", "filling": 1.0, "share_on_the_near_atoms": 0.85, "largest_shares": {"H227": 0.43, "O80": 0.09, "O50": 0.09}}, {"eV": 3.45, "spin": "up", "filling": 1.0, "share_on_the_near_atoms": 0.56, "largest_shares": {"Zr10": 0.39, "Zr33": 0.23, "O195": 0.06}}], "included_correction_for_periodic_images_eV": 0.06}, {"charge": "0", "net_spin_moment_mu_B": 0, "atoms": [{"atom": "H226", "bonds_angstrom": {"Zr10": 1.878, "Zr33": 2.079}, "bond_angles_degrees": [146.6], "iao_charge": -0.3}, {"atom": "H227", "bonds_angstrom": {"Zr40": 2.003, "Zr24": 2.037}, "bond_angles_degrees": [153.7], "iao_charge": -0.34}, {"atom": "Zr24", "bonds_angstrom": {"O72": 1.958, "H227": 2.037, "O80": 2.051, "O162": 2.105, "O195": 2.121, "O191": 2.13}, "iao_charge": 1.63, "iao_charge_in_the_clean_stack": 1.67}, {"atom": "Zr40", "bonds_angstrom": {"O46": 1.974, "H227": 2.003, "O198": 2.133, "O50": 2.214, "O207": 2.282, "O114": 2.313, "O209": 2.378}, "iao_charge": 1.67, "iao_charge_in_the_clean_stack": 1.73}, {"atom": "Zr20", "bonds_angstrom": {"O195": 2.045, "O106": 2.104, "O50": 2.148, "O80": 2.162, "O91": 2.164, "O109": 2.246, "O69": 2.584}, "iao_charge": 1.6, "iao_charge_in_the_clean_stack": 1.61}, {"atom": "Zr1", "bonds_angstrom": {"O210": 1.941, "O215": 2.014, "O224": 2.039, "O43": 2.055, "O47": 2.085}, "iao_charge": 1.62, "iao_charge_in_the_clean_stack": 1.63}, {"atom": "O79", "bonds_angstrom": {"Zr3": 2.03, "Zr35": 2.123, "Zr6": 2.189}, "bond_angles_degrees": [102.4, 106.6, 118.4], "iao_charge": -0.79, "iao_charge_in_the_clean_stack": -0.76}, {"atom": "Zr6", "bonds_angstrom": {"O77": 2.067, "O107": 2.089, "O98": 2.144, "O119": 2.15, "O79": 2.189, "O171": 2.256, "O191": 2.376}, "iao_charge": 1.62, "iao_charge_in_the_clean_stack": 1.64}], "distances_across_the_defect_angstrom": {"Zr24–Zr20": 3.31, "Zr40–Zr20": 3.88, "Zr24–Zr40": 3.93}, "new_bonds_angstrom": {"Zr6–O79": 2.19, "Zr10–H226": 1.88, "Zr14–O171": 2.47, "Zr20–O80": 2.16, "Zr23–O215": 2.08, "Zr24–H227": 2.04, "Zr33–H226": 2.08, "Zr35–O120": 2.29, "Zr40–O209": 2.38, "Zr40–H227": 2.0}, "broken_bonds_angstrom": {"Zr1–O79": 3.1, "Zr6–O80": 3.12, "Zr10–O215": 4.07, "Zr33–O195": 3.36, "Zr35–O43": 3.31}, "largest_move_of_a_host_atom_angstrom": {"within 5 Å": 1.48, "beyond": 0.6}, "localised_orbitals": [{"eV": 0.02, "spin": "both", "filling": 1.0, "share_on_the_near_atoms": 0.68, "largest_shares": {"H227": 0.25, "O195": 0.07, "H226": 0.07, "O162": 0.06}}], "included_correction_for_periodic_images_eV": 0.0}], "hydrogen's_vibrations_in_r²SCAN": {"charge": "+4", "stretches_with_only_that_bond's_atoms_moving_per_cm": [{"bond": "O80–H227", "length_angstrom": 0.976, "with_H": {"harmonic": 3557, "anharmonic_fundamental": 3354}, "with_D": {"harmonic": 2590, "anharmonic_fundamental": 2481}}], "harmonic_modes_of_its_H_with_all_other_atoms_held_per_cm": [490, 662, 846, 880, 3461, 3537], "their_zero_point_energy_eV": {"H": 0.612, "D": 0.433}}, "higher_forms_with_the_passivant": {"charge +4": {"HSE06": [{"eV_higher": 0.33, "net_spin_moment_mu_B": 0, "new_bonds_angstrom": {"Zr3–O210": 2.27, "Zr6–O79": 2.16, "Zr9–O64": 2.6, "Zr9–O100": 2.72, "Zr12–O74": 2.7, "Zr14–O171": 2.25, "Zr20–O80": 2.15, "Zr24–O77": 2.34, "Zr24–O161": 2.23, "Zr35–O120": 2.1, "Zr36–O179": 2.24, "Zr39–O105": 2.49, "Zr40–O209": 2.29, "O72–H227": 0.97, "O162–H226": 0.98}, "broken_bonds_angstrom": {"Zr1–O79": 3.04, "Zr3–O120": 3.21, "Zr6–O80": 3.41, "Zr9–O204": 3.23, "Zr11–O69": 3.37, "Zr12–O194": 3.18, "Zr17–O78": 3.61, "Zr25–O114": 3.19, "Zr35–O43": 3.31, "Zr36–O162": 3.61}}], "r²SCAN": [{"eV_higher": 0.09, "net_spin_moment_mu_B": 0, "new_bonds_angstrom": {"Zr3–O210": 2.4, "Zr6–O79": 2.15, "Zr9–O64": 2.78, "Zr9–O100": 2.77, "Zr12–O74": 2.72, "Zr14–O171": 2.28, "Zr20–O80": 2.32, "Zr24–O77": 2.4, "Zr24–O161": 2.17, "Zr35–O120": 2.2, "Zr36–O179": 2.19, "Zr40–O209": 2.28, "O72–H226": 0.97, "O80–H227": 0.98}, "broken_bonds_angstrom": {"Zr1–O79": 2.97, "Zr6–O80": 3.44, "Zr9–O204": 3.17, "Zr11–O69": 3.3, "Zr12–O194": 3.22, "Zr17–O78": 3.17, "Zr36–O162": 4.02}}, {"eV_higher": 0.4, "net_spin_moment_mu_B": 0, "new_bonds_angstrom": {"Zr3–O210": 2.53, "Zr6–O79": 2.17, "Zr9–O64": 2.75, "Zr9–O100": 2.72, "Zr12–O74": 2.69, "Zr14–O171": 2.28, "Zr20–O80": 2.26, "Zr24–O161": 2.3, "Zr35–O120": 2.2, "Zr36–O179": 2.19, "Zr40–O209": 2.31, "O46–H227": 1.01, "O80–H226": 0.99}, "broken_bonds_angstrom": {"Zr1–O79": 3.0, "Zr6–O80": 3.52, "Zr9–O204": 3.19, "Zr11–O69": 3.33, "Zr12–O194": 3.22, "Zr17–O78": 3.18, "Zr28–O89": 3.07, "Zr36–O162": 3.65}}]}, "charge +3": {"r²SCAN": [{"eV_higher": 0.11, "net_spin_moment_mu_B": 1, "new_bonds_angstrom": {"Zr3–O210": 2.26, "Zr6–O79": 2.17, "Zr9–O64": 2.58, "Zr9–O100": 2.62, "Zr12–O74": 2.72, "Zr14–O171": 2.25, "Zr20–O80": 2.11, "Zr24–O77": 2.32, "Zr24–O161": 2.21, "Zr35–O120": 2.12, "Zr36–O179": 2.21, "Zr40–O209": 2.32, "O72–H227": 0.97, "O162–H226": 0.97}, "broken_bonds_angstrom": {"Zr1–O79": 2.99, "Zr3–O120": 3.22, "Zr6–O80": 3.35, "Zr9–O204": 3.24, "Zr11–O69": 3.32, "Zr12–O194": 3.13, "Zr17–O78": 3.6, "Zr25–O114": 3.19, "Zr36–O162": 3.64}}, {"eV_higher": 0.36, "net_spin_moment_mu_B": 1, "new_bonds_angstrom": {"Zr3–O210": 2.26, "Zr6–O79": 2.23, "Zr9–O64": 2.67, "Zr9–O100": 2.71, "Zr12–O74": 2.78, "Zr14–O171": 2.29, "Zr20–O80": 2.17, "Zr35–O120": 2.13, "Zr36–O179": 2.18, "Zr40–O209": 2.16, "O50–H227": 0.97, "O161–H226": 1.05}, "broken_bonds_angstrom": {"Zr3–O120": 3.1, "Zr6–O80": 2.88, "Zr9–O204": 3.21, "Zr11–O69": 3.27, "Zr12–O194": 3.18, "Zr17–O78": 3.28, "Zr36–O162": 3.26, "Zr38–O109": 3.07}}]}, "charge +2": {"r²SCAN": [{"eV_higher": 0.09, "net_spin_moment_mu_B": 0, "new_bonds_angstrom": {"Zr3–O210": 2.28, "Zr6–O79": 2.33, "Zr9–O64": 2.66, "Zr9–O100": 2.64, "Zr12–O74": 2.75, "Zr14–O171": 2.31, "Zr20–O80": 2.16, "Zr20–H227": 2.0, "Zr24–H227": 1.95, "Zr35–O120": 2.13, "Zr36–O179": 2.26, "Zr40–O209": 2.27, "O215–H226": 1.0}, "broken_bonds_angstrom": {"Zr3–O120": 2.94, "Zr6–O80": 3.05, "Zr9–O204": 3.25, "Zr11–O69": 3.28, "Zr12–O194": 3.2, "Zr17–O78": 3.22, "Zr36–O162": 3.13}}, {"eV_higher": 0.43, "net_spin_moment_mu_B": 0, "new_bonds_angstrom": {"Zr3–O210": 2.5, "Zr6–O79": 2.17, "Zr9–O64": 2.7, "Zr9–O100": 2.7, "Zr12–O74": 2.77, "Zr14–O171": 2.33, "Zr20–O80": 2.14, "Zr20–H227": 2.04, "Zr24–H227": 1.96, "Zr33–H226": 2.39, "Zr35–O120": 2.21, "Zr40–O209": 2.26, "O195–H226": 0.99}, "broken_bonds_angstrom": {"Zr1–O79": 2.99, "Zr6–O80": 3.17, "Zr9–O204": 3.21, "Zr11–O69": 3.29, "Zr12–O194": 3.27, "Zr17–O78": 3.08}}, {"eV_higher": 0.63, "net_spin_moment_mu_B": 0, "new_bonds_angstrom": {"Zr20–H227": 2.25, "Zr24–H227": 2.04, "Zr40–H227": 2.16, "O161–H226": 1.01}}, {"eV_higher": 0.7, "net_spin_moment_mu_B": 0, "new_bonds_angstrom": {"Zr20–H227": 2.24, "Zr23–O71": 2.35, "Zr24–H227": 2.03, "Zr40–H227": 2.18, "O77–H226": 0.98}}, {"eV_higher": 2.22, "net_spin_moment_mu_B": 0, "new_bonds_angstrom": {"Zr3–O162": 2.67, "Zr3–O210": 2.27, "Zr6–O79": 2.41, "Zr9–O64": 2.7, "Zr9–O100": 2.66, "Zr14–O171": 2.33, "Zr20–O80": 2.61, "Zr35–O120": 2.11, "Zr36–O179": 2.18, "Zr40–O209": 2.15, "O50–H227": 0.97, "O215–H226": 0.99}, "broken_bonds_angstrom": {"Zr3–O120": 3.44, "Zr9–O204": 3.21, "Zr11–O69": 3.21, "Zr12–O194": 3.03, "Zr17–O78": 3.5, "Zr36–O162": 3.18, "Zr38–O109": 3.24}}, {"eV_higher": 2.71, "net_spin_moment_mu_B": 0, "new_bonds_angstrom": {"O46–H226": 1.01, "O72–H227": 0.97}}, {"eV_higher": 3.03, "net_spin_moment_mu_B": 0, "new_bonds_angstrom": {"Zr6–H227": 2.29, "Zr36–O88": 2.39, "Zr36–O179": 2.12, "O80–H227": 1.0, "O162–H226": 0.98}, "broken_bonds_angstrom": {"Zr36–O114": 3.43, "Zr36–O162": 3.17}}, {"eV_higher": 3.2, "net_spin_moment_mu_B": 0, "new_bonds_angstrom": {"O50–H227": 0.98, "O72–H226": 0.97}}]}, "charge +1": {"HSE06": [{"eV_higher": 0.09, "net_spin_moment_mu_B": 1, "new_bonds_angstrom": {"Zr3–O210": 2.55, "Zr6–O79": 2.24, "Zr9–O64": 2.71, "Zr9–O100": 2.76, "Zr14–O171": 2.36, "Zr20–O80": 2.16, "Zr24–H227": 2.0, "Zr35–O120": 2.2, "Zr40–O209": 2.45, "Zr40–H227": 1.99, "O215–H226": 0.99}, "broken_bonds_angstrom": {"Zr6–O80": 3.17, "Zr9–O204": 3.13, "Zr11–O69": 3.09, "Zr12–O194": 2.9, "Zr17–O78": 3.01, "Zr24–O195": 2.94, "Zr35–O43": 3.29}}], "r²SCAN": [{"eV_higher": 0.05, "net_spin_moment_mu_B": 1, "new_bonds_angstrom": {"Zr3–O210": 2.48, "Zr6–O79": 2.25, "Zr9–O64": 2.69, "Zr9–O100": 2.71, "Zr14–O171": 2.35, "Zr20–O80": 2.17, "Zr24–H227": 2.0, "Zr35–O120": 2.18, "Zr36–O179": 2.75, "Zr40–O209": 2.42, "Zr40–H227": 2.0, "O215–H226": 0.99}, "broken_bonds_angstrom": {"Zr6–O80": 3.13, "Zr9–O204": 3.13, "Zr11–O69": 3.05, "Zr12–O194": 2.9, "Zr17–O78": 2.97, "Zr24–O195": 2.93}}, {"eV_higher": 0.23, "net_spin_moment_mu_B": 1, "new_bonds_angstrom": {"Zr3–O210": 2.27, "Zr6–O79": 2.25, "Zr9–O64": 2.56, "Zr9–O100": 2.61, "Zr12–O74": 2.79, "Zr14–O171": 2.31, "Zr20–O80": 2.12, "Zr20–H227": 2.05, "Zr24–H227": 1.95, "Zr35–O120": 2.13, "Zr36–O179": 2.24, "Zr40–O209": 2.28, "O161–H226": 1.05}, "broken_bonds_angstrom": {"Zr3–O120": 2.96, "Zr6–O80": 3.14, "Zr9–O204": 3.26, "Zr11–O69": 3.24, "Zr12–O194": 3.14, "Zr17–O78": 3.23, "Zr36–O162": 3.09}}, {"net_spin_moment_mu_B": 1, "new_bonds_angstrom": {"Zr20–H227": 2.31, "Zr24–H227": 2.05, "Zr40–H227": 2.11, "O215–H226": 1.0}}, {"eV_higher": 0.66, "net_spin_moment_mu_B": 1, "new_bonds_angstrom": {"Zr8–O71": 2.78, "Zr14–O171": 2.54, "Zr24–H227": 2.07, "Zr35–O120": 2.54, "Zr40–O209": 2.27, "Zr40–H227": 2.04, "O44–Si136": 1.95, "O50–H226": 0.97}}]}, "charge 0": {"r²SCAN": [{"eV_higher": 0.61, "net_spin_moment_mu_B": 0, "new_bonds_angstrom": {"Zr6–O79": 2.21, "Zr10–H226": 1.86, "Zr14–O171": 2.35, "Zr20–O80": 2.27, "Zr20–H227": 1.99, "Zr23–O215": 2.07, "Zr24–H227": 1.95, "Zr33–H226": 2.11, "Zr35–O120": 2.32, "Zr40–O98": 2.12, "Zr40–O164": 2.36, "Zr40–O209": 2.24}, "broken_bonds_angstrom": {"Zr1–O79": 2.89, "Zr10–O215": 3.89, "Zr40–O114": 3.59, "Zr40–O207": 3.75}}, {"eV_higher": 2.15, "net_spin_moment_mu_B": 0, "new_bonds_angstrom": {"Zr3–O210": 2.42, "Zr6–O79": 2.29, "Zr14–O171": 2.37, "Zr20–O80": 2.19, "Zr24–H227": 1.99, "Zr35–O120": 2.19, "Zr36–O179": 2.8, "Zr40–O209": 2.56, "Zr40–H227": 1.96, "O215–H226": 0.99}, "broken_bonds_angstrom": {"Zr24–O195": 2.86}}, {"eV_higher": 2.41, "net_spin_moment_mu_B": 0, "new_bonds_angstrom": {"Zr14–O171": 2.62, "Zr24–H227": 2.01, "Zr35–O120": 2.47, "Zr40–H227": 2.0, "O215–H226": 1.0}}, {"eV_higher": 2.61, "net_spin_moment_mu_B": 0, "new_bonds_angstrom": {"Zr14–O171": 2.52, "Zr24–H227": 2.08, "Zr35–O120": 2.56, "Zr40–O209": 2.3, "Zr40–H227": 2.01, "O44–Si136": 1.94, "O50–H226": 0.97}}]}}, "charges_tried_and_not_held_with_the_passivant": {"r²SCAN": {"−1": "an electron lay in the stack's own empty states, wholly or in part"}}, "run_times": ["r²SCAN relaxation in our DFT code, 27 runs (225 to 226 atoms): 62 to 743 s each on 16 vCPUs (AMD EPYC, Intel Xeon).", "search of the defect's forms with the learned potential PET-MAD, 6 runs (224 to 226 atoms): 140 to 760 s each on 16 vCPUs (AMD EPYC, Intel Xeon).", "r²SCAN single point with a search for lower states in our DFT code, 4 runs (225 to 226 atoms): 148 to 387 s each on 16 vCPUs (AMD EPYC, Intel Xeon).", "r²SCAN rough single points on the proposed forms in our DFT code, 16 runs (224 to 226 atoms): 44 to 296 s each on 16 vCPUs (AMD EPYC, AMD EPYC 9755, Intel Xeon, Intel Xeon 6975P-C).", "r²SCAN relaxation in our DFT code, 62 runs (224 to 226 atoms): 12 to 42 s each on one H100.", "relaxations with a learned potential, and not DFT, 21 runs (224 to 226 atoms): 5 to 25 s each on one shared H100.", "r²SCAN single point with a search for lower states in our DFT code, 10 runs (224 to 226 atoms): 13 to 20 s each on one H100.", "HSE06 relaxation in our DFT code, 6 runs (225 to 226 atoms): 339 to 5,055 s each on 16 vCPUs (AMD EPYC, AMD EPYC 9755, Intel Xeon).", "HSE06 single point with a search for lower states in our DFT code, 4 runs (225 to 226 atoms): 636 to 1,954 s each on 32 vCPUs (AMD EPYC, AMD EPYC 9755, Intel Xeon).", "HSE06 relaxation in our DFT code, 15 runs (224 to 226 atoms): 19 to 61 s each on one H100.", "HSE06 single point with a search for lower states in our DFT code, 8 runs (224 to 226 atoms): 37 to 44 s each on one H100.", "HISS single point with a search for lower states in our DFT code, 8 runs (224 to 226 atoms): 50 to 63 s each on one H100.", "HISS single point with a search for lower states in our DFT code (225 atoms): 663 s on 32 vCPUs (AMD EPYC).", "TASK single point with a search for lower states in our DFT code, 8 runs (224 to 226 atoms): 13 to 22 s each on one H100.", "TASK single point with a search for lower states in our DFT code (225 atoms): 143 s on 16 vCPUs (AMD EPYC).", "r²SCAN displacements of hydrogen in our DFT code (226 atoms): 756 s on 16 vCPUs (AMD EPYC 9755)."]}